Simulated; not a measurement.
{"series": "F on C's site in diamond, at each charge, as a scatterer of heat", "what_changes": "the charge", "about": "These values are gathered from the members' own records, and the series may have further members that aren't given here. A pair of members is compared in the methods that have both. The methods disagree on it if two put it in opposite orders, each by more than any stated margin, and it's otherwise too close to tell if one is within that margin. Signs are counted likewise. A percentage is null where the mean size is within the margin. Agreement between methods doesn't show that they're right.", "quantities": [{"quantity": "the thermal resistivity that 1e20 defects per cm³ add at 300 K, in m K/kW", "methods_and_checks": ["Each value is from VASP's force constants in that method, our T-matrix for one defect, and phono3py's Boltzmann equation, with our own sum over the three lowest branches. HSE06 and PBEsol take part of their force constants from r²SCAN, so the three aren't independent. Scattering by free carriers is left out, and for dopants that give them the measured added resistivity is typically four times r²SCAN's. For other impurities r²SCAN's is typically off by a factor of 1.6, either way. Both missed our pass mark of 1.5. Defects nearly always lower the conductivity, so the tally of signs says little here."], "members": [{"member": "a charge of +2", "note": "It's rough in PBEsol, for a reason that its own record gives.", "r²SCAN": 1.27, "HSE06": 1.29, "PBEsol": 1.24}, {"member": "a charge of +1", "r²SCAN": 1.22, "HSE06": 1.2, "PBEsol": 1.16}, {"member": "a charge of 0", "r²SCAN": 1.24, "HSE06": 1.12, "PBEsol": 1.3}, {"member": "a charge of −1", "r²SCAN": 1.36, "HSE06": 1.23, "PBEsol": 1.3}], "agreement": {"all methods": {"on_each_member's_sign": {"agree": 4, "disagree": 0}, "on_each_pair's_order": {"agree": 2, "disagree": 3, "too_close_to_tell": 1}}, "HSE06 against r²SCAN": {"on_each_member's_sign": {"agree": 4, "disagree": 0}, "on_each_pair's_order": {"agree": 4, "disagree": 2}, "mean_difference": -0.0625, "mean_absolute_difference_as_percent_of_the_mean_size": 5.7, "mean_absolute_difference_in_changes_between_members_as_percent_of_their_mean_size": 122.2}, "PBEsol against r²SCAN": {"on_each_member's_sign": {"agree": 4, "disagree": 0}, "on_each_pair's_order": {"agree": 4, "disagree": 1, "too_close_to_tell": 1}, "mean_difference": -0.0225, "mean_absolute_difference_as_percent_of_the_mean_size": 4.1, "mean_absolute_difference_in_changes_between_members_as_percent_of_their_mean_size": 86.7}}}, {"quantity": "the fall in the conductivity, as a mean over directions, at 300 K with 1e20 defects per cm³, in per cent", "methods_and_checks": ["Each value is from VASP's force constants in that method, our T-matrix for one defect, and phono3py's Boltzmann equation, with our own sum over the three lowest branches. HSE06 and PBEsol take part of their force constants from r²SCAN, so the three aren't independent. Scattering by free carriers is left out, and for dopants that give them the measured added resistivity is typically four times r²SCAN's. For other impurities r²SCAN's is typically off by a factor of 1.6, either way. Both missed our pass mark of 1.5. Defects nearly always lower the conductivity, so the tally of signs says little here."], "members": [{"member": "a charge of +2", "note": "It's rough in PBEsol, for a reason that its own record gives.", "r²SCAN": 74.0, "HSE06": 76.4, "PBEsol": 73.3}, {"member": "a charge of +1", "r²SCAN": 73.3, "HSE06": 75.1, "PBEsol": 72.1}, {"member": "a charge of 0", "r²SCAN": 73.6, "HSE06": 73.7, "PBEsol": 74.3}, {"member": "a charge of −1", "r²SCAN": 75.4, "HSE06": 75.6, "PBEsol": 74.4}], "agreement": {"margin": 1.0, "all methods": {"on_each_member's_sign": {"agree": 4, "disagree": 0}, "on_each_pair's_order": {"agree": 0, "disagree": 1, "too_close_to_tell": 5}}, "HSE06 against r²SCAN": {"on_each_member's_sign": {"agree": 4, "disagree": 0}, "on_each_pair's_order": {"agree": 1, "disagree": 0, "too_close_to_tell": 5}, "mean_difference": 1.12, "mean_absolute_difference_as_percent_of_the_mean_size": 1.5, "mean_absolute_difference_in_changes_between_members_as_percent_of_their_mean_size": 126.9}, "PBEsol against r²SCAN": {"on_each_member's_sign": {"agree": 4, "disagree": 0}, "on_each_pair's_order": {"agree": 2, "disagree": 0, "too_close_to_tell": 4}, "mean_difference": -0.55, "mean_absolute_difference_as_percent_of_the_mean_size": 1.2, "mean_absolute_difference_in_changes_between_members_as_percent_of_their_mean_size": 89.6}}}, {"quantity": "the guest's mean stiffness against being moved alone, as a change in per cent from that of the atom that it replaces", "methods_and_checks": ["Each value is from VASP's force constants in that method, our T-matrix for one defect, and phono3py's Boltzmann equation, with our own sum over the three lowest branches. HSE06 and PBEsol take part of their force constants from r²SCAN, so the three aren't independent. Scattering by free carriers is left out, and for dopants that give them the measured added resistivity is typically four times r²SCAN's. For other impurities r²SCAN's is typically off by a factor of 1.6, either way. Both missed our pass mark of 1.5."], "members": [{"member": "a charge of +2", "note": "It's rough in PBEsol, for a reason that its own record gives.", "r²SCAN": -79.0, "HSE06": -78.0, "PBEsol": -83.0}, {"member": "a charge of +1", "r²SCAN": -77.0, "HSE06": -75.0, "PBEsol": -83.0}, {"member": "a charge of 0", "r²SCAN": -53.0, "HSE06": -52.0, "PBEsol": -65.0}, {"member": "a charge of −1", "r²SCAN": -53.0, "HSE06": -52.0, "PBEsol": -55.0}], "agreement": {"margin": 2.0, "all methods": {"on_each_member's_sign": {"agree": 4, "disagree": 0}, "on_each_pair's_order": {"agree": 4, "disagree": 0, "too_close_to_tell": 2}}, "HSE06 against r²SCAN": {"on_each_member's_sign": {"agree": 4, "disagree": 0}, "on_each_pair's_order": {"agree": 4, "disagree": 0, "too_close_to_tell": 2}, "mean_difference": 1.25, "mean_absolute_difference_as_percent_of_the_mean_size": 1.9, "mean_absolute_difference_in_changes_between_members_as_percent_of_their_mean_size": 2.9}, "PBEsol against r²SCAN": {"on_each_member's_sign": {"agree": 4, "disagree": 0}, "on_each_pair's_order": {"agree": 4, "disagree": 0, "too_close_to_tell": 2}, "mean_difference": -6.0, "mean_absolute_difference_as_percent_of_the_mean_size": 9.2, "mean_absolute_difference_in_changes_between_members_as_percent_of_their_mean_size": 31.4}}}]}